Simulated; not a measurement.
{"film": "amorphous In–Ga oxide (In:Ga = 1:1)", "defect": "one H in an oxygen vacancy", "method": "Plane-wave PAW DFT in VASP 6.6.1, with the potentials In_d, Ga_d_GW, Zn, O and H, at 450 eV, in a periodic amorphous cell of about 72 metal atoms, made self-consistent at the one k-point (¼, ¼, ¼). Each run begins with a rough one in PBEsol, which in a charged cell gives a BRMIX warning, as it starts from neutral atoms. Every run is a single point at a structure that r²SCAN relaxed in our DFT code, in a cell that a learned potential had quenched. A defect's structure is a minimum from a search about one site. It needn't be the lowest there, nor its charge the stable one. The cell has one defect for about 100 O, and a uniform background cancels any charge. Its O are matched to the perfect film's by the least movement, which also names any vacant site, and a distance from the defect is from the nearest of that site and its H. r²SCAN and LAK are meta-GGAs, and HSE06 is a screened hybrid. A quadrupole coupling, as NMR sees it, is C_Q = eQV_zz/h, where V_zz is the largest principal value in size of the electric field gradient at the nucleus, with the atoms at rest and no spin. η is that tensor's asymmetry, from 0 to 1, and near 1 the sign of C_Q means little. Q is 2.85783 for ²H, −25.58 for ¹⁷O, 772 for ¹¹⁵In, 107 for ⁷¹Ga and 122 for ⁶⁷Zn, in mb (Pyykkö, Mol. Phys. 116, 1328, 2018), the last good to 8%. The cores are frozen, so their polarisation is left out. The atoms described are any H, any hydroxyl's O, the nearest metal to any H on metal and, where electrons are trapped, the nearby metal or pair of metals whose spheres gain most s electrons in r²SCAN. Beside an H, those must also match the metals that hold the electrons in our DFT code. If that leaves no O or no metal, the most changed one is added, which is that within 4 Å whose 1s level the defect moves most, up or down. In, Ga and Zn count as bonded to O within 2.65, 2.35 and 2.5 Å, and to H within 2.45, 2.2 and 2.25, and H to O within 1.3.", "film's_making": "The film is modelled by 8 cubic, periodic and stoichiometric cells of 180 atoms, with no surface and no hydrogen of their own. A learned potential cooled each from a melt, at 10 K/ps from 1,900 to 700 K, at no pressure. r²SCAN relaxed the cells to zero pressure, though a cube keeps a shear stress of about 1 GPa, and aged them: it put a vacancy (neutral, and +2) or a proton at each O, or a hydride beside each metal atom, relaxed, undid that and relaxed again, and kept any form that was over 0.04 eV lower with no O–O or metal–metal bond. A wider search can still find lower ones. A sputtered or ALD film isn't made so, and its structure may differ.", "known_errors": "Against PySCF's r²SCAN with all electrons in 11 small molecules, the gradients at In, Ga and Zn were on average 10 to 12% too small with the usual potentials, and 2 to 4% with semicore ones, which free the next s and p shells. With either they were about 4% too small at O, and 3% too large at H. In four cells of amorphous InGaZnO₄, semicore potentials raised In's by 10%, Ga's by 9% and Zn's by 4%. No value here is corrected for that. In five defects' cells with the usual potentials, a cutoff of 600 eV or four k-points moved an element's in r²SCAN by under 1% on average. No larger cell was tried, and no second code has repeated a film.", "lab_check": "Against seven measured couplings of Zn, Ga and O in crystalline oxides and hydroxides, r²SCAN's median miss was 20%, which misses our bar of 15%, LAK's 20% and HSE06's 18%. r²SCAN's were 20 to 26% too small at three Ga, 43% at the one Zn, and up to 17% too large at three O. With semicore potentials, which we tried afterwards, its median miss was 18%. We found none at In or H, or in a film.", "series": "Quadrupole couplings: single H atoms in oxygen vacancies in amorphous In–Ga oxide (In:Ga = 1:1)", "cell": {"name": "cell 1, site 140", "atoms_with_no_defect": "In36 Ga36 O108", "side_Å": 13.14, "film's_density_g/cm³": 6.02}, "charge": "−1", "hydrogen_is": "H on metal", "metals_about_the_vacant_site_in_the_perfect_film": "InGa2", "atoms_within_4_Å_of_the_defect_or_described_below,_by_their_numbers_in_this_cell,_xyz_in_Å": "the vacant site: -2.59 -1.69 0.70; H 179: 0.00 0.00 0.00; Ga 47: 1.00 -1.15 -0.22; In 26: -3.33 -3.15 0.27; Ga 54: -2.62 -0.84 -0.82; In 24: 0.09 1.92 -0.62; Ga 44: -0.95 -2.35 2.07; O 113: -1.85 0.95 -0.91; O 111: -2.64 -1.75 3.04; O 125: -0.42 -0.52 2.28; O 86: -1.90 -3.94 1.65; O 158: 2.17 1.14 -0.76; Ga 45: -3.94 -0.51 2.62; O 91: 0.13 -2.67 0.44; O 119: 1.09 -1.48 -2.10; O 133: -0.42 2.45 1.41; Ga 52: -1.26 1.11 2.38; O 150: 2.59 -1.37 0.61; O 168: -3.09 0.99 2.00; O 151: -5.36 -0.72 1.52; O 176: 0.28 1.49 -2.73; O 92: -5.18 -3.49 1.14; O 174: -4.13 0.12 -1.49; O 123: -1.91 -1.32 -2.51; O 97: -4.96 -2.37 -1.62; In 20: 2.14 0.42 -2.85; In 22: -1.57 0.64 -3.22; O 90: -3.38 -4.71 -1.20; In 17: -6.30 -2.02 0.02; O 122: 1.14 1.28 3.46; Ga 71: 0.72 -0.65 3.81; O 118: -1.00 3.73 -1.04", "about_this_form": ["Its H is bonded as at charge +1, and metals nearby trap the two further electrons. Except in Ga-rich films with no In, such forms nearly always lie over their site's form at +1 in HSE06, even with the Fermi level at the conduction edge.", "The film doesn't go back once this defect is undone, so its changes include a lasting rearrangement."], "nuclei": [{"nucleus": "²H of atom 179", "is": "an H on metal", "neighbours_(and_how_many_O_each_metal_has)": "Ga at 1.54 Å (3 O), In at 2.02 Å (6 O); nearest O at 2.27 and 2.38 Å", "C_Q_MHz": {"r²SCAN": 0.093, "LAK": 0.096, "HSE06": 0.094}, "η": {"r²SCAN": 0.21, "LAK": 0.22, "HSE06": 0.21}}, {"nucleus": "¹⁷O of atom 174", "is": "the most changed O within 4 Å", "neighbours_(and_how_many_O_each_metal_has)": "Ga at 1.88 Å (5 O), Ga at 1.92 Å (3 O), In at 2.08 Å (5 O)", "from_the_defect_Å": 3.23, "in_the_perfect_film": "Ga at 1.82 Å (5 O), Ga at 1.85 Å (4 O), In at 2.27 Å (6 O), In at 2.45 Å (6 O)", "moved_from_there_Å": 1.33, "in_the_perfect_film_in_r²SCAN": {"C_Q_MHz": -2.84, "η": 0.61}, "C_Q_MHz": {"r²SCAN": 4.57, "LAK": 4.28, "HSE06": 4.68}, "η": {"r²SCAN": 0.43, "LAK": 0.45, "HSE06": 0.43}}, {"nucleus": "⁷¹Ga of atom 47", "is": "the nearest metal to an H on metal", "neighbours": "O at 1.81, 1.86 and 1.91 Å; H at 1.54 Å; nearest metal Ga at 2.95 Å", "from_the_defect_Å": 1.54, "in_the_perfect_film": "O at 1.80, 1.84, 1.85 and 1.92 Å; nearest metal Ga at 2.88 Å", "moved_from_there_Å": 0.05, "in_the_perfect_film_in_r²SCAN": {"C_Q_MHz": -22.2, "η": 0.35}, "C_Q_MHz": {"r²SCAN": -23.6, "LAK": -23.7, "HSE06": -23.9}, "η": {"r²SCAN": 0.27, "LAK": 0.27, "HSE06": 0.28}}, {"nucleus": "⁷¹Ga of atom 54", "is": "a metal with a share of the trapped electrons", "neighbours": "O at 1.90, 1.92 and 1.94 Å; nearest metal In at 2.65 Å", "from_the_defect_Å": 1.74, "in_the_perfect_film": "O at 1.80, 1.84, 1.85 and 1.86 Å; nearest metal In at 2.94 Å", "moved_from_there_Å": 0.64, "s_electrons_gained_in_r²SCAN": 0.1, "in_the_perfect_film_in_r²SCAN": {"C_Q_MHz": -21.3, "η": 0.53}, "C_Q_MHz": {"r²SCAN": -24.8, "LAK": -26.5, "HSE06": -25.5}, "η": {"r²SCAN": 0.54, "LAK": 0.51, "HSE06": 0.54}}, {"nucleus": "¹¹⁵In of atom 26", "is": "a metal with a share of the trapped electrons", "neighbours": "O at 2.07, 2.14, 2.15 and 2.61 Å; nearest metal Ga at 2.65 Å", "from_the_defect_Å": 1.69, "in_the_perfect_film": "O at 2.02, 2.06, 2.07 and 2.09 Å; nearest metal Ga at 3.06 Å", "moved_from_there_Å": 0.51, "s_electrons_gained_in_r²SCAN": 0.08, "in_the_perfect_film_in_r²SCAN": {"C_Q_MHz": 257, "η": 0.33}, "C_Q_MHz": {"r²SCAN": -230, "LAK": -242, "HSE06": -247}, "η": {"r²SCAN": 0.36, "LAK": 0.34, "HSE06": 0.35}}], "other_atoms_within_4_Å": {"columns": "the atom (and its neighbours), its distance from the defect in Å, C_Q in MHz in the perfect film in r²SCAN, the same here in r²SCAN, LAK and HSE06, and η here in r²SCAN", "rows": ["In 24 (6 O and 1 H, was 6 O) 2.02 -109 -92 -90 -97 0.81", "Ga 44 (5 O, was 6 O) 2.24 -13.9 -20.3 -20.5 -21.0 0.46", "O 113 (In2Ga2, was InGa2) 2.27 5.56 -2.16 -2.04 -2.22 0.71", "O 111 (Ga3) 2.34 4.99 5.92 5.56 6.12 0.17", "O 125 (Ga3) 2.38 5.25 5.68 5.40 5.82 0.40", "O 86 (In2Ga) 2.54 5.62 6.08 5.68 6.31 0.41", "O 158 (In4) 2.56 1.78 -1.93 -1.81 -2.04 0.56", "Ga 45 (4 O) 2.63 24.2 -15.1 -15.1 -15.7 0.75", "O 91 (Ga3) 2.71 5.41 5.58 5.24 5.80 0.81", "O 119 (In2Ga2) 2.79 -2.63 -2.72 -2.62 -2.78 0.23", "O 133 (In3Ga) 2.85 -2.75 -2.54 -2.44 -2.59 0.58", "Ga 52 (4 O) 2.92 11.6 9.9 10.0 10.0 0.40", "O 150 (InGa2) 3.00 5.73 5.72 5.32 5.97 0.45", "O 168 (InGa2) 3.02 5.18 5.11 4.80 5.29 0.44", "O 151 (In2Ga) 3.06 4.98 5.42 5.02 5.67 0.53", "O 176 (In4) 3.12 1.39 1.12 1.02 1.24 0.97", "O 92 (In3) 3.19 6.21 5.69 5.26 5.97 0.55", "O 123 (In2Ga) 3.30 3.91 3.82 3.53 4.04 0.49", "O 97 (In3Ga, was In2Ga) 3.38 3.76 3.39 3.21 3.57 0.89", "In 20 (6 O) 3.59 -251 -246 -243 -261 0.59", "In 22 (6 O) 3.64 183 308 304 321 0.29", "O 90 (In3Ga) 3.65 2.45 2.77 2.62 2.89 0.81", "In 17 (6 O) 3.79 -63 97 96 102 0.77", "O 122 (InGa2) 3.86 2.69 3.14 2.94 3.26 0.56", "Ga 71 (5 O) 3.94 -7.9 5.9 6.0 6.1 0.74", "O 118 (In3Ga, was In2Ga2) 4.00 -1.81 1.99 1.89 2.07 0.70"]}, "run_times": ["r²SCAN ground state, with core levels and field gradients, in VASP, 2 runs (180 atoms): 704 to 832 s each on 16 vCPUs (AMD EPYC).", "LAK ground state, with core levels and field gradients, in VASP (180 atoms): 802 s on 16 vCPUs (Intel Xeon).", "HSE06 ground state, with core levels and field gradients, in VASP (180 atoms): 3,276 s on 16 vCPUs (AMD EPYC)."]}